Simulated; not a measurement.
{"series": "Selective deposition: a molecule's loss from a layer of Hacac [acetylacetone (enol)] on Cu₂O(100) with 5.6 bridging OH per nm² (a model of copper's native oxide), by each co-reactant", "what_changes": "the co-reactant", "about": "These values are gathered from the members' own records, and the series may have further members that aren't given here. A pair of members is compared in the methods that have both. The methods disagree on it if two put it in opposite orders, each by more than any stated margin, and it's otherwise too close to tell if one is within that margin. Signs are counted likewise. A percentage is null where the mean size is within the margin. Agreement between methods doesn't show that they're right.", "quantities": [{"quantity": "the energy of the fastest reaction's top, from the reactants, in eV", "methods_and_checks": ["Each member is the first loss from one small, full layer, of a molecule from its better-held half (or of the nearest pairs, for a disulfide). A molecule's going back as it came is left out of the losses by heat. Which sorts were searched depends on what lies near those molecules, such as a proton of the face's, so a difference between members may be their packings' doing. A lower path, or another reaction altogether, may exist. Plane-wave PAW DFT on slabs in the DFT code. Learned potentials proposed the structures, r²SCAN+rVV10 converged them, and any other method is a single point on those. Energies have no zero-point terms. The fastest of the searched reactions is taken for each member, by transition-state theory at 250 °C and 10 Pa, so its sort can change along the series. No rate can exceed the gas's collisions with a site. A star marks what is bound to the surface, and an amorphous face is one small patch, whose sites may not be typical. A product can fall back until its by-product leaves, or until a further step uses it up, which is assumed to take a second. An H atom that splits off an arriving molecule on a metal is assumed not to return. This method's transition states missed our check against measurements: r²SCAN+rVV10 put 18 of 19, mostly of small molecules on silicon and metals, lower against the gas than experiments do, and was off by 0.38 eV on average (76% of their mean size, or 3.7 decades in a rate at 250 °C), and rev-vdW-DF2 by 0.30 eV (59%). A second check judged r²SCAN+rVV10's mean errors by pass marks that we fixed beforehand. Its measurements are mostly of small molecules, and its desorptions mostly of weakly bound ones, near 200 K. The 55 free-energy barriers to desorption from metals were 22% off, mostly too high, which passes, but is no better than guessing one value for all (rev-vdW-DF2 was 30% off, mostly too low, and misses). Without Au and Ag r²SCAN+rVV10's error is 32%, which would miss. The 31 on bare oxides and graphite were 18% off, which passes (rev-vdW-DF2 was 29% off, and misses). The 20 prefactors of desorption were 1.5 decades off, mostly too high, which only just passes, but is no better than guessing one value for all. The 16 free-energy barriers to a first reaction on metals were 26% off, mostly too low, which misses (rev-vdW-DF2 was 26% off, mostly too low, and misses). The 14 free-energy barriers to a layer's decomposition on metals were 51% off, mostly too high, which misses, and is no better than guessing one value for all (rev-vdW-DF2 was 50% off, and misses). The worst was four times too high, in a perfect layer that left its fragments no free site, and 3 more layers gave no value. The 10 chances that a precursor reacts at a collision were 4.2 decades off, too high in 8, which misses, and is no better than guessing one value for all (rev-vdW-DF2 was 4.0 decades off, too high in 8, and misses). About half of those references are our estimates from the dose that saturates a face, whereas the calculation is for its best site. The 12 chances that H₂ or CH₄ reacts at a collision with a metal were 1.6 decades off, too high in 12, which passes (rev-vdW-DF2 was 1.0 decades off, too high in 10, and passes). The 43 full layers' densities were 27% off, which misses. On metals the outcome was right for 42 of 43 molecules that react on heating, and 18 of 27 that leave whole, which misses. Another 5 of its slowest cases hadn't ended. No rate was checked for a precursor of Mo, Ru or Hf, on a native oxide, or for any precursor on a layer. These are calculated steps on ideal slabs, and no forecast of whether or where a film grows, even where the methods agree. A rule that we built on such steps called 22 of 50 published cases of selective deposition rightly (44%), where always saying “no selectivity” gets 25."], "members": [{"member": "H₂ [hydrogen]", "note": "C₅H₇O₂* + H₂ → Hacac + H*. ", "r²SCAN+rVV10": 0.98, "rev-vdW-DF2": 0.92, "optB88-vdW": 0.98, "HSE06-D3(BJ)": 0.95}, {"member": "H₂O [water]", "note": "C₅H₇O₂* + H₂O → Hacac + OH*. A stretch of its way has no located saddle, and a higher one may lie there. One of its bonds parts where no saddle was located, so its saddle is that of another stage. ", "r²SCAN+rVV10": 0.3, "rev-vdW-DF2": 0.48, "optB88-vdW": 0.46, "HSE06-D3(BJ)": 0.69}], "agreement": {"margin": 0.03, "all methods": {"on_each_member's_sign": {"agree": 2, "disagree": 0}, "on_each_pair's_order": {"agree": 1, "disagree": 0}}, "rev-vdW-DF2 against r²SCAN+rVV10": {"on_each_member's_sign": {"agree": 2, "disagree": 0}, "on_each_pair's_order": {"agree": 1, "disagree": 0}, "mean_difference": 0.06, "mean_absolute_difference_as_percent_of_the_mean_size": 18.7, "mean_absolute_difference_in_changes_between_members_as_percent_of_their_mean_size": 35.3}, "optB88-vdW against r²SCAN+rVV10": {"on_each_member's_sign": {"agree": 2, "disagree": 0}, "on_each_pair's_order": {"agree": 1, "disagree": 0}, "mean_difference": 0.08, "mean_absolute_difference_as_percent_of_the_mean_size": 12.5, "mean_absolute_difference_in_changes_between_members_as_percent_of_their_mean_size": 23.5}, "HSE06-D3(BJ) against r²SCAN+rVV10": {"on_each_member's_sign": {"agree": 2, "disagree": 0}, "on_each_pair's_order": {"agree": 1, "disagree": 0}, "mean_difference": 0.18, "mean_absolute_difference_as_percent_of_the_mean_size": 32.8, "mean_absolute_difference_in_changes_between_members_as_percent_of_their_mean_size": 61.8}}}, {"quantity": "the fastest reaction's barrier from the bound molecule, in eV", "methods_and_checks": ["Each member is the first loss from one small, full layer, of a molecule from its better-held half (or of the nearest pairs, for a disulfide). A molecule's going back as it came is left out of the losses by heat. Which sorts were searched depends on what lies near those molecules, such as a proton of the face's, so a difference between members may be their packings' doing. A lower path, or another reaction altogether, may exist. Plane-wave PAW DFT on slabs in the DFT code. Learned potentials proposed the structures, r²SCAN+rVV10 converged them, and any other method is a single point on those. Energies have no zero-point terms. The fastest of the searched reactions is taken for each member, by transition-state theory at 250 °C and 10 Pa, so its sort can change along the series. No rate can exceed the gas's collisions with a site. A star marks what is bound to the surface, and an amorphous face is one small patch, whose sites may not be typical. A product can fall back until its by-product leaves, or until a further step uses it up, which is assumed to take a second. An H atom that splits off an arriving molecule on a metal is assumed not to return. This method's transition states missed our check against measurements: r²SCAN+rVV10 put 18 of 19, mostly of small molecules on silicon and metals, lower against the gas than experiments do, and was off by 0.38 eV on average (76% of their mean size, or 3.7 decades in a rate at 250 °C), and rev-vdW-DF2 by 0.30 eV (59%). A second check judged r²SCAN+rVV10's mean errors by pass marks that we fixed beforehand. Its measurements are mostly of small molecules, and its desorptions mostly of weakly bound ones, near 200 K. The 55 free-energy barriers to desorption from metals were 22% off, mostly too high, which passes, but is no better than guessing one value for all (rev-vdW-DF2 was 30% off, mostly too low, and misses). Without Au and Ag r²SCAN+rVV10's error is 32%, which would miss. The 31 on bare oxides and graphite were 18% off, which passes (rev-vdW-DF2 was 29% off, and misses). The 20 prefactors of desorption were 1.5 decades off, mostly too high, which only just passes, but is no better than guessing one value for all. The 16 free-energy barriers to a first reaction on metals were 26% off, mostly too low, which misses (rev-vdW-DF2 was 26% off, mostly too low, and misses). The 14 free-energy barriers to a layer's decomposition on metals were 51% off, mostly too high, which misses, and is no better than guessing one value for all (rev-vdW-DF2 was 50% off, and misses). The worst was four times too high, in a perfect layer that left its fragments no free site, and 3 more layers gave no value. The 10 chances that a precursor reacts at a collision were 4.2 decades off, too high in 8, which misses, and is no better than guessing one value for all (rev-vdW-DF2 was 4.0 decades off, too high in 8, and misses). About half of those references are our estimates from the dose that saturates a face, whereas the calculation is for its best site. The 12 chances that H₂ or CH₄ reacts at a collision with a metal were 1.6 decades off, too high in 12, which passes (rev-vdW-DF2 was 1.0 decades off, too high in 10, and passes). The 43 full layers' densities were 27% off, which misses. On metals the outcome was right for 42 of 43 molecules that react on heating, and 18 of 27 that leave whole, which misses. Another 5 of its slowest cases hadn't ended. No rate was checked for a precursor of Mo, Ru or Hf, on a native oxide, or for any precursor on a layer. These are calculated steps on ideal slabs, and no forecast of whether or where a film grows, even where the methods agree. A rule that we built on such steps called 22 of 50 published cases of selective deposition rightly (44%), where always saying “no selectivity” gets 25."], "members": [{"member": "H₂ [hydrogen]", "note": "C₅H₇O₂* + H₂ → Hacac + H*. ", "r²SCAN+rVV10": 1.02, "rev-vdW-DF2": 0.97, "optB88-vdW": 1.04, "HSE06-D3(BJ)": 1.0}, {"member": "H₂O [water]", "note": "C₅H₇O₂* + H₂O → Hacac + OH*. A stretch of its way has no located saddle, and a higher one may lie there. One of its bonds parts where no saddle was located, so its saddle is that of another stage. ", "r²SCAN+rVV10": 0.84, "rev-vdW-DF2": 0.91, "optB88-vdW": 0.96, "HSE06-D3(BJ)": 1.16}], "agreement": {"margin": 0.03, "all methods": {"on_each_member's_sign": {"agree": 2, "disagree": 0}, "on_each_pair's_order": {"agree": 0, "disagree": 1}}, "rev-vdW-DF2 against r²SCAN+rVV10": {"on_each_member's_sign": {"agree": 2, "disagree": 0}, "on_each_pair's_order": {"agree": 1, "disagree": 0}, "mean_difference": 0.01, "mean_absolute_difference_as_percent_of_the_mean_size": 6.5, "mean_absolute_difference_in_changes_between_members_as_percent_of_their_mean_size": 66.7}, "optB88-vdW against r²SCAN+rVV10": {"on_each_member's_sign": {"agree": 2, "disagree": 0}, "on_each_pair's_order": {"agree": 1, "disagree": 0}, "mean_difference": 0.07, "mean_absolute_difference_as_percent_of_the_mean_size": 7.5, "mean_absolute_difference_in_changes_between_members_as_percent_of_their_mean_size": 55.6}, "HSE06-D3(BJ) against r²SCAN+rVV10": {"on_each_member's_sign": {"agree": 2, "disagree": 0}, "on_each_pair's_order": {"agree": 0, "disagree": 1}, "mean_difference": 0.15, "mean_absolute_difference_as_percent_of_the_mean_size": 18.3, "mean_absolute_difference_in_changes_between_members_as_percent_of_their_mean_size": 188.9}}}, {"quantity": "the fastest reaction's effective free-energy barrier G at 250 °C and 10 Pa, in eV, such that its rate for a site is (kT/h) exp(−G/kT)", "methods_and_checks": ["Each member is the first loss from one small, full layer, of a molecule from its better-held half (or of the nearest pairs, for a disulfide). A molecule's going back as it came is left out of the losses by heat. Which sorts were searched depends on what lies near those molecules, such as a proton of the face's, so a difference between members may be their packings' doing. A lower path, or another reaction altogether, may exist. Plane-wave PAW DFT on slabs in the DFT code. Learned potentials proposed the structures, r²SCAN+rVV10 converged them, and any other method is a single point on those. Energies have no zero-point terms. The fastest of the searched reactions is taken for each member, by transition-state theory at 250 °C and 10 Pa, so its sort can change along the series. No rate can exceed the gas's collisions with a site. A star marks what is bound to the surface, and an amorphous face is one small patch, whose sites may not be typical. A product can fall back until its by-product leaves, or until a further step uses it up, which is assumed to take a second. An H atom that splits off an arriving molecule on a metal is assumed not to return. This method's transition states missed our check against measurements: r²SCAN+rVV10 put 18 of 19, mostly of small molecules on silicon and metals, lower against the gas than experiments do, and was off by 0.38 eV on average (76% of their mean size, or 3.7 decades in a rate at 250 °C), and rev-vdW-DF2 by 0.30 eV (59%). A second check judged r²SCAN+rVV10's mean errors by pass marks that we fixed beforehand. Its measurements are mostly of small molecules, and its desorptions mostly of weakly bound ones, near 200 K. The 55 free-energy barriers to desorption from metals were 22% off, mostly too high, which passes, but is no better than guessing one value for all (rev-vdW-DF2 was 30% off, mostly too low, and misses). Without Au and Ag r²SCAN+rVV10's error is 32%, which would miss. The 31 on bare oxides and graphite were 18% off, which passes (rev-vdW-DF2 was 29% off, and misses). The 20 prefactors of desorption were 1.5 decades off, mostly too high, which only just passes, but is no better than guessing one value for all. The 16 free-energy barriers to a first reaction on metals were 26% off, mostly too low, which misses (rev-vdW-DF2 was 26% off, mostly too low, and misses). The 14 free-energy barriers to a layer's decomposition on metals were 51% off, mostly too high, which misses, and is no better than guessing one value for all (rev-vdW-DF2 was 50% off, and misses). The worst was four times too high, in a perfect layer that left its fragments no free site, and 3 more layers gave no value. The 10 chances that a precursor reacts at a collision were 4.2 decades off, too high in 8, which misses, and is no better than guessing one value for all (rev-vdW-DF2 was 4.0 decades off, too high in 8, and misses). About half of those references are our estimates from the dose that saturates a face, whereas the calculation is for its best site. The 12 chances that H₂ or CH₄ reacts at a collision with a metal were 1.6 decades off, too high in 12, which passes (rev-vdW-DF2 was 1.0 decades off, too high in 10, and passes). The 43 full layers' densities were 27% off, which misses. On metals the outcome was right for 42 of 43 molecules that react on heating, and 18 of 27 that leave whole, which misses. Another 5 of its slowest cases hadn't ended. No rate was checked for a precursor of Mo, Ru or Hf, on a native oxide, or for any precursor on a layer. These are calculated steps on ideal slabs, and no forecast of whether or where a film grows, even where the methods agree. A rule that we built on such steps called 22 of 50 published cases of selective deposition rightly (44%), where always saying “no selectivity” gets 25."], "members": [{"member": "H₂ [hydrogen]", "note": "C₅H₇O₂* + H₂ → Hacac + H*. In r²SCAN+rVV10 that rate is 10^-6.9 s⁻¹.", "r²SCAN+rVV10": 2.07, "rev-vdW-DF2": 2.01, "optB88-vdW": 2.06, "HSE06-D3(BJ)": 2.03}, {"member": "H₂O [water]", "note": "C₅H₇O₂* + H₂O → Hacac + OH*. A stretch of its way has no located saddle, and a higher one may lie there. One of its bonds parts where no saddle was located, so its saddle is that of another stage. In r²SCAN+rVV10 that rate is 10^-2.5 s⁻¹. ", "r²SCAN+rVV10": 1.61, "rev-vdW-DF2": 1.8, "optB88-vdW": 1.78, "HSE06-D3(BJ)": 2.01}], "agreement": {"margin": 0.05, "all methods": {"on_each_member's_sign": {"agree": 2, "disagree": 0}, "on_each_pair's_order": {"agree": 0, "disagree": 0, "too_close_to_tell": 1}}, "rev-vdW-DF2 against r²SCAN+rVV10": {"on_each_member's_sign": {"agree": 2, "disagree": 0}, "on_each_pair's_order": {"agree": 1, "disagree": 0}, "mean_difference": 0.065, "mean_absolute_difference_as_percent_of_the_mean_size": 6.8, "mean_absolute_difference_in_changes_between_members_as_percent_of_their_mean_size": 54.3}, "optB88-vdW against r²SCAN+rVV10": {"on_each_member's_sign": {"agree": 2, "disagree": 0}, "on_each_pair's_order": {"agree": 1, "disagree": 0}, "mean_difference": 0.08, "mean_absolute_difference_as_percent_of_the_mean_size": 4.9, "mean_absolute_difference_in_changes_between_members_as_percent_of_their_mean_size": 39.1}, "HSE06-D3(BJ) against r²SCAN+rVV10": {"on_each_member's_sign": {"agree": 2, "disagree": 0}, "on_each_pair's_order": {"agree": 0, "disagree": 0, "too_close_to_tell": 1}, "mean_difference": 0.18, "mean_absolute_difference_as_percent_of_the_mean_size": 12.0, "mean_absolute_difference_in_changes_between_members_as_percent_of_their_mean_size": 95.7}}}]}